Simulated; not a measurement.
{"series": "Interstitial B at the dislocations of Fe", "what_changes": "the dislocation", "about": "These values are gathered from the members' own records, and the series may have further members that aren't given here. A pair of members is compared in the methods that have both. The methods disagree on it if two put it in opposite orders, each by more than any stated margin, and it's otherwise too close to tell if one is within that margin. Signs are counted likewise. A percentage is null where the mean size is within the margin. Agreement between methods doesn't show that they're right.", "quantities": [{"quantity": "the binding energy at the best place found, in eV (positive for attraction)", "methods_and_checks": ["Plane-wave PAW DFT, on periodic arrays of dislocations 1 to 4 nm apart. PBEsol relaxed the structures, or RPBE those of Fe, Co and Ni, and the other methods are single points. This kind of calculation narrowly missed its check against measurements. r²SCAN gave 9 of 13 bindings within a factor of 1.5 (median error 18%), while H in Al, N in Fe, O in Ta and Ag in Al were 36 to 70% too weak. Differences between like cases had 13 of 16 signs right, but a median error of 53%, where 50% was allowed. That covers only the hosts Al, Fe, Ni, Cu, Ag, Ta and W."], "members": [{"member": "1/2⟨111⟩ edge dislocation", "note": "Its record lists doubts.", "RPBE": 1.66, "r²SCAN": 1.59}, {"member": "1/2⟨111⟩ screw dislocation", "note": "Its record lists doubts.", "RPBE": 1.14, "r²SCAN": 1.0}], "agreement": {"margin": 0.03, "r²SCAN against RPBE": {"on_each_member's_sign": {"agree": 2, "disagree": 0}, "on_each_pair's_order": {"agree": 1, "disagree": 0}, "mean_difference": -0.105, "mean_absolute_difference_as_percent_of_the_mean_size": 7.5, "mean_absolute_difference_in_changes_between_members_as_percent_of_their_mean_size": 13.5}}}]}